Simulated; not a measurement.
{"formula": "Na3Ca4(PO4)3(TeO3)", "space_group": "P6_3", "property": "effective masses", "method": {"name": "r²SCAN without spin–orbit coupling or phonons, as the bare bands' conductivity masses, averaged over each edge's carriers at 300 K", "program": "The DFT code and BoltzTraP2 26.3.1", "known_error": "We have no test on bands as narrow as its holes', whose masses depend strongly on the functional, and whose real carriers often hop as small polarons, while in our tests the electrons' masses of 12 semiconductors were 8% off HSE06's."}, "notes": ["A carrier's mass is the harmonic mean over directions.", "The distance to the next band is the least at one k-point, among the states within 0.1 eV of the edge.", "A density-of-states mass gives the effective density of states at 300 K, and can lie under the conductivity mass where a band isn't parabolic.", "Values are capped at 50 mₑ. A heavier mass is only rough, and the interpolation's noise can make it far too light.", "The remaining notes are on the crystal's structure and ground state.", "The gap in r²SCAN is typically 20 to 30% too narrow, by our tests."], "structure": {"cell": {"a": 10.698, "c": 6.917}, "sites": [["Na", "6c", 0.1589, 0.3392, 0], ["Ca", "2a", 0, 0, 0.2679], ["Ca", "6c", 0.056, 0.5403, 0.7288], ["P", "6c", 0.1662, 0.8198, 0.4891], ["Te", "2b", "1/3", "2/3", 0.1727], ["O", "6c", 0.0598, 0.6634, 0.4302], ["O", "6c", 0.08, 0.9007, 0.5229], ["O", "6c", 0.0981, 0.3766, 0.3315], ["O", "6c", 0.161, 0.6157, 0.0404], ["O", "6c", 0.1903, 0.4261, 0.6788]], "relaxed_in": "r²SCAN", "starting_structure": "a calculated one from the Materials Cloud three-dimensional crystals database, as copied in the data set Massive Atomic Diversity"}, "values": {"electron_mass_mₑ": 2.2, "electron_masses_by_direction_mₑ": {"in the ab plane": 30, "along c": 0.78}, "electron_density_of_states_mass_mₑ": 4.7, "effective_density_of_conduction_states_at_300_K_per_cm3": 2.5e+20, "conduction_bottom_at": "K", "distance_to_the_next_conduction_band_eV": 0.42, "hole_mass_mₑ": "over 50", "hole_masses_by_direction_mₑ": {"in the ab plane": "over 50", "along c": 21}, "hole_density_of_states_mass_mₑ": 22, "effective_density_of_valence_states_at_300_K_per_cm3": 2.6e+21, "valence_top_at": "K", "distance_to_the_next_valence_band_eV": 0.0}, "ground_state": {"method": "r²SCAN", "program": "dft", "energy_above_hull_meV_per_atom": 0, "magnetic_order": "none"}, "notes_on_the_results": {"notes": ["Holes, whose edge lies at K: 310 mₑ in the ab plane and 20.9 along c, with a harmonic mean of 55. Their density-of-states mass, with all bands and valleys, is 22.1 mₑ. Two bands meet at the edge, to within 5 meV."]}, "run_times": {"this_property": ["r²SCAN single point with band energies, 6 runs (52 atoms, 36 k-points): from 17 s (bands at 1 k-point) to 8.9 min (bands at 320 k-points) on 16 vCPUs (AMD EPYC), summing to 22 min.", "BoltzTraP2, band interpolation and Boltzmann transport (52 atoms, 16 bands, 239 irreducible k-points): 5 s on 4 vCPUs (Intel Xeon).", "Together these used 5.8 vCPU-hours."]}}